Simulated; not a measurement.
{"formula": "Zr2CuZn2", "space_group": "C2/m", "property": "plasma frequency and Fermi velocity", "method": {"name": "r²SCAN", "program": "The DFT code and BoltzTraP2 26.3.1", "known_error": "In our tests on 28 metals, its plasma frequencies missed the measured ones by 13% in the median and were mostly too high, most of all in the magnets Fe and FeSn, at 1.7 and 2.6 times the measured."}, "notes": ["BoltzTraP2 interpolated the bands from 2561 irreducible k-points. The sums over the Fermi surface are at 300 K, without spin–orbit coupling. The plasma frequency is Drude's, unscreened. All electrons are taken to have one mean free path λ, which isn't calculated. Correlations that make electrons heavier are left out.", "These are the figures of the magnetic order that is given, and can change much with that order."], "caution": "The crystal's structure or ground state is in some doubt; see the notes after the results.", "values": {"plasma_frequency_eV": 2.78, "rms_fermi_velocity_1e5_m_per_s": 2.66, "resistivity_times_mean_free_path_1e-16_ohm_m2": 18.4, "lowest_plasma_frequency_eV": 2.48, "highest_plasma_frequency_eV": 3.13, "resistivity_times_mean_free_path_along_best_axis_1e-16_ohm_m2": 14.6, "resistivity_times_mean_free_path_along_worst_axis_1e-16_ohm_m2": 22.0, "spin_polarisation_of_current_percent": 8}, "structure": {"cell": {"a": 9.925, "b": 4.197, "c": 9.172, "beta": 114.89}, "sites": [["Zr", "4i", 0.015, 0, 0.3311], ["Zr", "4i", 0.1798, 0, 0.0925], ["Cu", "4i", 0.2696, 0, 0.6518], ["Zn", "4i", 0.3617, 0, 0.4292], ["Zn", "4i", 0.4817, 0, 0.1254]], "relaxed_in": "r²SCAN", "starting_structure": "a calculated one from the Alexandria database"}, "ground_state": {"method": "r²SCAN", "program": "dft", "energy_above_hull_meV_per_atom": 83, "magnetic_order": "ferromagnetic", "kind_of_order_is_decided_in_this_method": false}, "notes_on_the_results": {"notes": ["The plasma frequency is 3.13 eV at 10° from a, 2.68 along b and 2.48 at 10° from the normal to the ab plane, with a root mean square of 2.78.", "The resistivity times λ is 14.6 × 10⁻¹⁶ Ω m² at 11° from a, 20.5 along b and 22.0 at 11° from the normal to the ab plane, with a harmonic mean of 18.4.", "The mean plasma frequency is 2.04 eV for the majority spin and 1.88 eV for the minority spin, which add in squares. In these sums the two spins have 0.31 and 0.42 states per eV and atom, with root-mean-square velocities of 3.00 and 2.38 × 10⁵ m/s. With one relaxation time, the current's spin polarisation is 8%, in favour of the majority spin.", "The remaining notes are on the crystal's structure and ground state.", "The magnetic order is undecided, since the lowest states are too close to rank with confidence. DFT often gives a metal weak moments that the real one lacks, so this one's may not be real."]}, "run_times": {"this_property": ["r²SCAN single point with band energies, 11 runs (10 atoms, 576 k-points, spin-polarised): from 30 s (bands at 134 k-points) to 83 s (bands at 640 k-points) on 16 vCPUs, summing to 8.6 min.", "BoltzTraP2, band interpolation and Boltzmann transport, 4 runs (10 atoms): from 5 s (16 bands, 134 irreducible k-points) to 38 s (17 bands, 2,561 irreducible k-points) on 4 vCPUs (AMD EPYC), summing to 56 s.", "Together these used 2.4 vCPU-hours."]}}